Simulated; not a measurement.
{"formula": "TaN", "space_group": "Fm-3m", "property": "relaxed structure and ground state", "method": {"name": "r²SCAN", "program": "VASP 6.6.1", "in_general": "The crystal is relaxed with density functional theory in VASP, a plane-wave PAW code, using r²SCAN, a meta-GGA functional, with spin. DFT starts from a learned potential's guess (PET-MAD or PET-OMat) where that lies near the starting structure, and from the starting structure too where the guess goes far. A few collinear magnetic orders are tried wherever a moment survives, and the relaxation keeps the starting symmetry unless such an order lowers it. All this is at 0 K, for perfectly ordered crystals, without zero-point energy, spin–orbit coupling, a Hubbard U or long-range dispersion forces. VASP gives the energies, forces and stresses, and our own optimiser moves the atoms and the cell, with the stress corrected for the finite cutoff."}, "values": {"volume_Å3_per_atom": 10.62, "density_g_per_cm3": 15.25, "formation_energy_eV_per_atom": -0.962, "cohesive_energy_eV_per_atom": 7.3, "band_gap_eV": 0.0, "magnetic_order": "none"}, "structure": {"cell": {"a": 4.396}, "sites": [["Ta", "4a", 0, 0, 0], ["N", "4b", 0.5, 0.5, 0.5]], "relaxed_in": "r²SCAN", "starting_structure": "a calculated one from the Materials Project", "before_relaxation": {"space_group": "Fm-3m", "cell": {"a": 4.423}, "sites": [["Ta", "4a", 0, 0, 0], ["N", "4b", 0.5, 0.5, 0.5]]}}, "notes_on_the_results": {"notes": ["Relaxed TaN: space group Fm-3m, 2 atoms in the primitive cell, 10.62 Å³ per atom, 15.25 g/cm³", "Neighbours: Ta has 6 N at 2.20 Å and 12 Ta at 3.11 Å [TaN₆ octahedron]. N has 6 Ta at 2.20 Å.", "Formation energy: −0.962 eV per atom, from bcc Ta (space group Im-3m) and N₂ molecules.", "Cohesive energy: 7.30 eV per atom, from free atoms. The elements' own are Ta 7.90, N 4.78. These all leave out spin–orbit coupling, which usually lowers a free atom's energy more than a bound one's, and so would probably lower the crystal's cohesive energy by up to about 0.22 eV per atom.", "Magnetism: no moments. No lower state came from starting with parallel spins.", "Band gap (r²SCAN): none, so it is a metal. The density of states at the Fermi level, averaged over about 0.1 eV, is 0.36 per eV per atom."]}, "run_times": {"this_calculation": ["VASP, r²SCAN single point, 3 runs (2 atoms, light settings): from 14 s (12×12×12 k-mesh) to 23 s (12×12×12 k-mesh, spin-polarised) on 4 vCPUs (Intel Xeon), summing to 52 s.", "The learned potential PET-OMat, finite-difference Hessian to precondition DFT's relaxation, 2 runs (2 atoms): 7 to 8 s each on 4 vCPUs (AMD EPYC).", "VASP, r²SCAN relaxation, 2 runs (2 atoms, 2 steps): 30 s (13×13×13 k-mesh) and 46 s (17×17×17 k-mesh) on 4 vCPUs (Intel Xeon).", "VASP, r²SCAN single point with band energies (2 atoms, 2,000 k-points, bands at 177 k-points): 27 s on 4 vCPUs (Intel Xeon).", "Together these used 11 vCPU-minutes."]}}